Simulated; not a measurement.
{"formula": "Ca3Cu3Ge", "space_group": "C2/m", "property": "optical response and colour of a metal", "method": {"name": "r²SCAN", "program": "dft", "known_error": "In our tests on 21 metals, its reflectance near 633 nm missed the measured one by 4 percentage points in the median, but by 19 to 28 in copper, TiN and AuAl₂, and in an earlier test by 38 in VN."}, "notes": ["The spectrum is that of independent particles, without local fields or spin–orbit coupling. The free electrons' damping isn't calculated, but taken as 0.1 eV. The transitions between bands are smeared by 0.1 eV, and their lifetimes, which would smooth peaks and dips, are left out.", "A reflectance is a flat surface's at normal incidence, and the colour is that of its mirror reflection in daylight. They and ε are means over polarisations. The film is free-standing and has that mean ε, and the sunlight is AM1.5G. The sphere is far smaller than the wavelength, and a value for a range is a mean over photon energy.", "r²SCAN puts the filled d bands of Cu too high, so any transitions from them begin too low, in a true metal by some tenths of an eV.", "The lowest plasmon is taken as the first energy at which ε₁ rises through zero with an ε₂ under 2, or under 5 if that zero is sharp. The strongest peak of energy loss can lie far higher. Over 8 eV ε₁ often grazes zero, so the plasmon can be many eV wide, and another zero could have counted. Its energy hasn't been tested against measurement."], "structure": {"cell": {"a": 10.49, "b": 4.28, "c": 14.493, "beta": 110.24}, "sites": [["Ca", "4i", 0.0408, 0, 0.3905], ["Ca", "4i", 0.106, 0, 0.9222], ["Ca", "4i", 0.2574, 0, 0.2339], ["Cu", "4i", 0.3578, 0, 0.46], ["Cu", "4i", 0.4074, 0, 0.9219], ["Cu", "4i", 0.4414, 0, 0.7657], ["Ge", "4i", 0.2496, 0, 0.6082]], "relaxed_in": "r²SCAN", "starting_structure": "a calculated one from the Alexandria database"}, "values": {"unscreened_plasma_energy_of_free_electrons_eV": 3.17, "least_unscreened_plasma_energy_over_polarisations_eV": 1.82, "polarisation_of_plasmon_and_onset": "in the direction in which the crystal conducts best", "lowest_plasmon_eV": 11.79, "interband_onset_eV": null, "reflectance_percent": {"450 nm": 46, "550 nm": 56, "633 nm": 58, "650 nm": 58}, "permittivity_at_633_nm": {"ε1": -5.2, "ε2": 13}, "interband_ε2": {"0.5 eV": 72, "0.75 eV": 41, "1 eV": 30, "1.25 eV": 21, "1.5 eV": 16, "2 eV": 12, "3 eV": 7.4, "5 eV": 4.6}, "plasmonic_quality_−ε1/ε2_at_633_nm": 0.41, "colour_CIELAB": {"L*": 80, "a*": -1, "b*": 8, "C*": 9}, "sunlight_absorbed_by_an_opaque_piece_percent": 39, "daylight_through_a_10_nm_film_percent": 38, "width_of_hyperbolic_range_eV": 0.0, "absorption_of_a_small_sphere_in_water_um2_per_um3": {"400 to 700 nm": 29, "700 to 1350 nm": 6.7}, "mean_interband_ε2_from_800_to_2500_nm": 33}, "ground_state": {"method": "r²SCAN", "program": "dft", "energy_above_hull_meV_per_atom": 121, "magnetic_order": "none"}, "notes_on_the_results": {"notes": ["The free electrons' plasma energy is 3.17 eV (3.8 along b, 3.5 nearly perpendicular to the ab plane and 1.8 at 6° from a). The plasmon is given for light polarised in the direction in which the crystal conducts best. That polarisation's ε₁ first rises through zero at 3.97 eV, but with an ε₂ of 5.4 that is too damped to count as a plasmon. The lowest zero that is sharp, or has little loss, is the plasmon at 11.79 eV.", "Up to 8 eV, the mean ε₂ of the transitions between bands has a local peak of 3.2 at 6.7 eV. For light polarised in the direction in which the crystal conducts best, the ε₂ of the transitions between bands is already over 1 at 0.3 eV, the lowest energy that is looked at, so no onset is given. A clear window, in which it stays under 1 just above the plasmon, is looked for only where the plasmon lies under 5 eV.", "At 633 nm, by axis, ε is −11 + 9.4i at 37° from c, −2.8 + 18i at 17° from a and −1.8 + 11i along b. Depending on the polarisation, the reflectance runs from 47 to 71%, a contrast of 23 points by the unrounded values.", "The absorption of a small sphere of it in water has no strong, clear peak between 0.5 and 5 eV, but rises to 96 μm² per μm³ by 5 eV. The sphere's plasmon needs ε₁ near −3.5 and a small ε₂.", "From 0.84 eV to 1.72 eV, ε₁ is negative for one polarisation and positive for another, and that is the widest of several such stretches. But to count as hyperbolic it has to be larger in size than ε₂ in both, and no such range is 0.05 eV wide. Within that stretch it comes nearest at 1.56 eV, where ε is −18 + 15i nearly perpendicular to the ab plane and 1.8 + 20i at 8° from a."]}, "run_times": {"this_property": ["r²SCAN single point with independent-particle optics (14 atoms, 225 k-points, 220 bands, k·p interpolation between the k-points): 85 s on 16 vCPUs (Intel Xeon)."]}}